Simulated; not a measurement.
{"material": "amorphous Si₉₁Al₉ oxide", "family": "silicate glasses and oxynitrides", "design": {"base": "Si", "second": "Al", "second_percent": 9, "third": null, "third_percent": 0, "fourth": null, "fourth_percent": 0, "nitrogen": 0}, "nominal_atomic_percent": {"Al": 3.05, "O": 66.16, "Si": 30.8}, "method": "One cell of this glass, which learned potentials quenched from the melt and DFT then relaxed. One cell's values scatter about the glass's. Springs kept the hot anions from pairing. So fast a quench leaves more disorder than a real glass has, and the composition may really crystallise or unmix. VASP then calculated the cells in r²SCAN+rVV10 at one k-point, without spin. A cell counts as relaxed if no force is over 0.15 eV/Å. A learned potential proposes how the ions follow a strain or a field, and directions in which it slides are pinned. That can leave one cell's modulus a fifth too high. The moduli are Voigt's averages, an upper bound. Neighbours are counted within 1.32 times the cation's usual distance to its three nearest anions, and their means are over the cations. The mean bond length averages each kind of bond's median. The formation energy is from the elements' crystals and molecules, whose runs had their own cutoff and k-meshes, with no correction. The electrons' responses are plain r²SCAN's. The spectrum is of independent electrons on a finer mesh, with the empty bands raised by HSE06's shift. Tauc's line is fitted where α is 30,000 to 200,000 per cm, and no gap is given where it ends well below the cells' lowest transitions. The index is at 633 nm, from ε∞ in a finite field, with that spectrum's dispersion.", "check_against_measurements": {"summary": "Against measurements on dense films and bulk glasses of oxides and oxynitrides, this method's mean error, and its root-mean-square error in a change, were: density 1% low and 5% (45 cases); Young's modulus 18% low and 21% (29 cases); index 1% high and 3% (34 cases); dielectric constant κ 3% low and 37% (76 cases); Tauc gap 13% low and 23% (31 cases, and 1 with no value). Over amorphous materials of all sorts, they were 1% high and 2% for 50 bond lengths, and 1% high and 13% for 53 coordination numbers. No formation energy or thermal conductivity was compared.", "properties": {"density": {"bar": "met", "least_change_taken_as_resolved": "12%"}, "Young's modulus": {"bar": "missed, with an error in a change of 21% (23% among films), against a bar of 11% and 64% for predicting no change", "least_change_taken_as_resolved": "26%"}, "refractive index": {"bar": "missed, with an error in a change of 4.1% among films, against a bar of 3.5% and 19% for predicting no change", "least_change_taken_as_resolved": "7%"}, "dielectric constant κ": {"bar": "missed, with an error in a change of 37% (45% among films), against a bar of 15% and 90% for predicting no change", "least_change_taken_as_resolved": "45%"}, "Tauc gap": {"bar": "missed, with an error in a change of 23%, against a bar of 9% and 39% for predicting no change", "least_change_taken_as_resolved": "26%"}, "mean bond length": {"bar": "missed, with an error in a change of 2.7% among films, against a bar of 2% and 22% for predicting no change", "least_change_taken_as_resolved": "4%"}, "mean coordination number": {"bar": "missed, with an error in a change of 13% (15% among films), against a bar of 10% and 69% for predicting no change", "least_change_taken_as_resolved": "17%"}}}, "atoms_in_the_cell": {"Al": 2, "O": 65, "Si": 31}, "density_g_per_cm3": 2.342, "youngs_modulus_gpa": 76.154, "mean_coordination": 4.0, "mean_bond_length_angstrom": 1.631, "formation_energy_ev_per_atom": -2.962, "static_dielectric_constant": 4.014, "refractive_index": 1.49, "tauc_gap_ev": 7.426, "bulk_modulus_gpa": 41.133, "shear_modulus_gpa": 31.959, "electronic_dielectric_constant": 2.197, "hse06_gap_between_levels_at_gamma_ev": 6.115, "failures": [], "structure_from_the_learned_potential": {"cubic_cell_side_angstrom": 11.21, "positions_angstrom": {"Al": [[6.032, 1.081, 9.879], [10.994, 6.804, 11.031]], "O": [[3.595, 7.471, 9.278], [5.84, 9.5, 1.114], [8.438, 6.627, 2.983], [4.95, 1.174, 0.067], [9.727, 6.243, 0.769], [6.784, 7.447, 7.584], [1.394, 4.192, 3.454], [6.954, 10.837, 10.276], [1.181, 7.331, 5.731], [0.79, 9.647, 0.992], [5.439, 3.404, 1.295], [5.614, 6.631, 5.225], [9.194, 0.297, 6.064], [8.406, 2.83, 5.59], [5.251, 5.369, 2.913], [0.434, 0.103, 5.381], [4.557, 1.589, 2.867], [3.212, 6.758, 4.001], [1.228, 7.159, 0.694], [3.423, 9.695, 7.746], [6.0, 4.08, 5.96], [2.94, 2.478, 1.024], [0.453, 3.233, 1.139], [4.402, 5.124, 7.817], [10.186, 6.786, 4.818], [8.105, 5.349, 5.266], [5.436, 9.086, 6.075], [4.293, 2.572, 6.997], [9.973, 4.395, 2.698], [1.183, 1.751, 10.265], [4.577, 9.736, 10.126], [8.827, 4.189, 8.552], [2.889, 9.147, 5.143], [1.946, 5.764, 8.265], [0.552, 3.458, 8.411], [5.33, 7.926, 3.013], [10.916, 8.33, 9.952], [3.278, 8.694, 1.49], [8.625, 6.63, 9.303], [5.306, 0.682, 8.274], [7.586, 4.825, 1.429], [10.976, 5.541, 9.693], [4.218, 0.512, 5.483], [8.305, 1.676, 7.936], [1.654, 2.436, 5.411], [10.74, 9.783, 7.431], [2.006, 9.608, 9.861], [3.603, 7.329, 6.761], [10.322, 6.21, 7.327], [2.29, 0.586, 3.646], [3.304, 4.461, 5.481], [9.868, 2.269, 9.867], [0.638, 4.809, 5.811], [6.564, 1.109, 6.03], [8.603, 9.104, 8.674], [1.97, 4.25, 10.49], [7.097, 2.523, 9.974], [10.689, 10.637, 9.938], [11.18, 1.071, 7.809], [7.829, 7.978, 5.229], [11.199, 2.01, 3.452], [1.279, 8.272, 3.194], [6.678, 8.182, 10.173], [6.959, 3.553, 3.57], [4.436, 10.31, 3.228]], "Si": [[1.693, 8.391, 1.631], [2.119, 7.854, 4.518], [8.973, 5.49, 1.944], [4.824, 6.629, 3.796], [0.115, 3.471, 2.7], [4.703, 9.144, 2.178], [10.68, 0.036, 6.664], [1.17, 4.713, 9.182], [10.119, 9.482, 8.891], [1.681, 2.873, 0.153], [8.092, 1.451, 6.376], [3.853, 8.909, 6.416], [6.427, 7.795, 6.026], [5.092, 1.159, 6.76], [7.345, 3.939, 5.083], [11.195, 6.267, 5.942], [9.612, 5.567, 8.626], [8.449, 2.691, 9.171], [1.807, 4.0, 5.032], [6.304, 4.297, 2.285], [1.071, 1.264, 4.445], [0.064, 2.031, 9.098], [6.075, 9.609, 10.735], [4.508, 2.084, 1.291], [3.437, 6.404, 8.058], [3.426, 9.11, 9.264], [4.505, 4.084, 6.546], [7.606, 7.833, 8.924], [8.609, 6.709, 4.567], [0.621, 9.684, 10.618], [3.908, 0.474, 3.864]]}}, "structure_relaxed_by_dft": {"cubic_cell_side_angstrom": 11.168, "positions_angstrom": {"Al": [[6.012, 1.074, 9.86], [10.968, 6.776, 10.981]], "O": [[3.578, 7.465, 9.253], [5.849, 9.47, 1.13], [8.376, 6.602, 2.966], [4.939, 1.14, 0.095], [9.698, 6.231, 0.761], [6.736, 7.4, 7.568], [1.386, 4.182, 3.431], [6.956, 10.801, 10.241], [1.178, 7.331, 5.737], [0.789, 9.635, 0.997], [5.401, 3.394, 1.28], [5.594, 6.59, 5.22], [9.138, 0.244, 6.042], [8.39, 2.791, 5.564], [5.225, 5.338, 2.908], [0.426, 0.084, 5.343], [4.536, 1.607, 2.884], [3.19, 6.733, 3.996], [1.242, 7.144, 0.679], [3.418, 9.689, 7.717], [5.991, 4.043, 5.937], [2.914, 2.444, 1.026], [0.439, 3.238, 1.114], [4.403, 5.12, 7.797], [10.168, 6.758, 4.771], [8.097, 5.321, 5.254], [5.431, 9.069, 6.041], [4.27, 2.567, 7.004], [9.918, 4.383, 2.689], [1.184, 1.729, 10.212], [4.564, 9.721, 10.109], [8.787, 4.168, 8.494], [2.881, 9.138, 5.116], [1.939, 5.755, 8.221], [0.557, 3.439, 8.353], [5.321, 7.897, 3.025], [10.881, 8.293, 9.91], [3.277, 8.684, 1.501], [8.593, 6.603, 9.283], [5.284, 0.67, 8.268], [7.546, 4.812, 1.389], [10.937, 5.513, 9.65], [4.174, 0.51, 5.484], [8.271, 1.649, 7.91], [1.652, 2.418, 5.377], [10.719, 9.713, 7.398], [1.991, 9.603, 9.82], [3.601, 7.322, 6.733], [10.272, 6.207, 7.295], [2.276, 0.567, 3.61], [3.304, 4.443, 5.459], [9.835, 2.271, 9.827], [0.644, 4.795, 5.797], [6.521, 1.1, 6.012], [8.556, 9.066, 8.625], [1.978, 4.229, 10.436], [7.06, 2.521, 9.941], [10.618, 10.6, 9.9], [11.124, 1.051, 7.765], [7.814, 7.948, 5.226], [11.145, 2.001, 3.426], [1.261, 8.245, 3.185], [6.645, 8.144, 10.152], [6.955, 3.542, 3.541], [4.454, 10.284, 3.237]], "Si": [[1.693, 8.374, 1.628], [2.105, 7.839, 4.509], [8.929, 5.474, 1.923], [4.802, 6.596, 3.793], [0.101, 3.464, 2.679], [4.706, 9.116, 2.187], [10.636, 0.001, 6.626], [1.172, 4.693, 9.131], [10.075, 9.43, 8.852], [1.671, 2.857, 0.142], [8.057, 1.416, 6.349], [3.847, 8.902, 6.387], [6.405, 7.763, 6.009], [5.055, 1.15, 6.758], [7.337, 3.912, 5.06], [11.158, 6.254, 5.92], [9.571, 5.545, 8.589], [8.41, 2.68, 9.133], [1.806, 3.985, 5.008], [6.279, 4.281, 2.262], [1.057, 1.249, 4.413], [0.065, 2.016, 9.046], [6.065, 9.58, 10.71], [4.483, 2.068, 1.3], [3.432, 6.398, 8.029], [3.414, 9.105, 9.236], [4.5, 4.073, 6.532], [7.565, 7.795, 8.899], [8.586, 6.685, 4.546], [0.609, 9.667, 10.583], [3.888, 0.474, 3.863]]}}, "run_times": ["melt and quench on the learned potential PET-MAD-S 1.6 (with VASP's single points, to correct its pressure), 6 runs (98 to 103 atoms): 4,566 to 10,377 s each on 4 vCPUs (AMD EPYC).", "r²SCAN+rVV10 relaxation in VASP, 6 runs (98 to 103 atoms): 283 to 410 s each on 16 vCPUs (AMD EPYC).", "r²SCAN response to a field in VASP, 4 runs (98 to 103 atoms): 972 to 3,811 s each on 16 vCPUs (AMD EPYC).", "r²SCAN response to a field in VASP (again, by damped steps, as the Born charges had missed their sum rule), 4 runs (98 to 103 atoms): 1,854 to 3,002 s each on 16 vCPUs (AMD EPYC).", "r²SCAN+rVV10 force constants in VASP, 4 runs (98 to 103 atoms): 431 to 641 s each on 16 vCPUs (AMD EPYC, Intel Xeon).", "r²SCAN+rVV10 elastic constants in VASP, 6 runs (98 to 103 atoms): 645 to 1,342 s each on 16 vCPUs (AMD EPYC).", "HSE06 levels in VASP, 4 runs (98 to 103 atoms): 143 to 332 s each on 16 vCPUs (AMD EPYC).", "r²SCAN optical spectrum in VASP, 4 runs (98 to 103 atoms): 437 to 675 s each on 16 vCPUs (AMD EPYC)."]}